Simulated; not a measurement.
{"formula": "Cs2UAs2S6", "space_group": "C2/m", "property": "electric field gradients and quadrupole couplings", "method": {"name": "r²SCAN+rVV10", "program": "dft", "known_error": "In our tests on 74 crystals, 83 quadrupole couplings of various elements lay typically 10% from the measured ones, and within 25% four times in five, though small ones can be far off."}, "notes": ["The gradients are for atoms at rest. Vzz is the tensor's principal value of largest size. A coupling is the size of eQVzz/h, for the isotope's tabulated quadrupole moment Q (Stone, IAEA, INDC(NDS)-0833, 2021). A site's number counts its element's sites in the structure's order. The gradients are calculated with harder PAW data than usual, which can change the gradients at elements other than U by about a tenth.", "Spin–orbit coupling is left out, which can move the gradients at and beside U. In our tests it moved some heavy elements' by next to nothing, and Bi's in Bi₂Se₃ by over half.", "The remaining notes are on the crystal's structure and ground state.", "With spin–orbit coupling a gap in r²SCAN+rVV10 is usually too narrow, so it needn't be nearer the real one than the gap without."], "caution": "The crystal's structure or ground state is in some doubt; see the notes after the results.", "values": {"sites": {"Cs": {"Vzz_1e21_V_per_m2": -3.53, "asymmetry": 0.24, "isotope": "133Cs", "quadrupole_coupling_size_MHz": 0.293, "highest_NQR_line_MHz": 0.062}, "U": {"Vzz_1e21_V_per_m2": 4.93, "asymmetry": 0.7, "Vzz_axis": "at 57° to its shortest bond (to S)"}, "As": {"Vzz_1e21_V_per_m2": -20.0, "asymmetry": 0.42, "isotope": "75As", "quadrupole_coupling_size_MHz": 150, "highest_NQR_line_MHz": 77.3}, "S1": {"Vzz_1e21_V_per_m2": 0.98, "asymmetry": 0.37, "isotope": "33S", "quadrupole_coupling_size_MHz": 1.65, "highest_NQR_line_MHz": 0.842}, "S2": {"Vzz_1e21_V_per_m2": 15.0, "asymmetry": 0.19, "isotope": "33S", "quadrupole_coupling_size_MHz": 25.1, "highest_NQR_line_MHz": 12.6}}}, "structure": {"cell": {"a": 15.129, "b": 6.992, "c": 7.091, "beta": 113.33}, "sites": [["Cs", "4i", 0.2529, 0, 0.7802], ["U", "2a", 0, 0, 0], ["As", "4i", 0.4657, 0, 0.6329], ["S", "4i", 0.1645, 0, 0.2439], ["S", "8j", 0.0618, 0.2616, 0.8092]], "relaxed_in": "r²SCAN+rVV10", "starting_structure": "a calculated one from the Alexandria database"}, "ground_state": {"method": "r²SCAN+rVV10", "program": "dft", "energy_above_hull_meV_per_atom": 98, "magnetic_order": "none"}, "notes_on_the_results": {"notes": ["The remaining notes are on the crystal's structure and ground state.", "At its size, the gap in r²SCAN+rVV10 is typically 20 to 40% too narrow, by our tests, and can be under half the real one."]}, "run_times": {"this_property": ["r²SCAN+rVV10 single point with electric field gradients (11 atoms, 120 k-points, 800 eV cutoff): 88 s on 16 vCPUs (Intel Xeon)."]}}